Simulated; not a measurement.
{"series": "Ions by the loss of Cl from ZrMeClₙ, in the gas", "what_changes": "the number of Cl ligands, n", "about": "These values are gathered from the members' own records, and the series may have further members that aren't given here. A pair of members is compared in the methods that have both. The methods disagree on it if two put it in opposite orders, each by more than any stated margin, and it's otherwise too close to tell if one is within that margin. Signs are counted likewise. A percentage is null where the mean size is within the margin. Agreement between methods doesn't show that they're right.", "quantities": [{"quantity": "the threshold at 0 K of dissociative attachment, with the electron on what is lost, in eV", "methods_and_checks": ["A threshold is the least energy that an electron has to bring for the parts at rest, with no barrier or resonance calculated, and a negative one means that the step gives out energy. Single points in PySCF, in a triple-zeta basis with diffuse functions (quadruple zeta for CCSD(T)), on ωB97X-D3(BJ) structures, with a shared spin–orbit shift and, unless the value is vertical, zero-point energy. A member may never have been made. Each ion has the lowest form that any start reached. Other isomers weren't searched for, and may lie lower. Thresholds of attachment aren't checked against measurements."], "members": [{"member": "e⁻ + ZrMeCl → ZrMe + Cl⁻", "note": "The methods disagree on the spin of ZrMe: the quartet is lower in PBE0-D3(BJ) and r²SCAN-D4, by up to 0.15 eV. The relaxed ZrMe is taken as the doublet in every method. The singlet of ZrMeCl lies too close to its triplet to be sure of its spin. Its own record has more doubts.", "ωB97M-V": 1.57, "PBE0-D3(BJ)": 1.78, "r²SCAN-D4": 1.76, "B2GP-PLYP-D3(BJ)": 1.75, "CCSD(T)": 1.56}, {"member": "e⁻ + ZrMeCl2 → ZrMeCl + Cl⁻", "note": "The singlet of ZrMeCl lies too close to its triplet to be sure of its spin.", "ωB97M-V": 1.82, "PBE0-D3(BJ)": 1.79, "r²SCAN-D4": 1.8, "B2GP-PLYP-D3(BJ)": 1.92, "CCSD(T)": 1.91}, {"member": "e⁻ + ZrMeCl3 → ZrMeCl2 + Cl⁻", "ωB97M-V": 1.51, "PBE0-D3(BJ)": 1.56, "r²SCAN-D4": 1.58, "B2GP-PLYP-D3(BJ)": 1.66, "CCSD(T)": 1.6}], "agreement": {"margin": 0.05, "all methods": {"on_each_member's_sign": {"agree": 3, "disagree": 0}, "on_each_pair's_order": {"agree": 1, "disagree": 0, "too_close_to_tell": 2}}, "PBE0-D3(BJ) against ωB97M-V": {"on_each_member's_sign": {"agree": 3, "disagree": 0}, "on_each_pair's_order": {"agree": 2, "disagree": 0, "too_close_to_tell": 1}, "mean_difference": 0.0767, "mean_absolute_difference_as_percent_of_the_mean_size": 5.9, "mean_absolute_difference_in_changes_between_members_as_percent_of_their_mean_size": 77.4}, "r²SCAN-D4 against ωB97M-V": {"on_each_member's_sign": {"agree": 3, "disagree": 0}, "on_each_pair's_order": {"agree": 2, "disagree": 0, "too_close_to_tell": 1}, "mean_difference": 0.08, "mean_absolute_difference_as_percent_of_the_mean_size": 5.7, "mean_absolute_difference_in_changes_between_members_as_percent_of_their_mean_size": 67.7}, "B2GP-PLYP-D3(BJ) against ωB97M-V": {"on_each_member's_sign": {"agree": 3, "disagree": 0}, "on_each_pair's_order": {"agree": 3, "disagree": 0}, "mean_difference": 0.143, "mean_absolute_difference_as_percent_of_the_mean_size": 8.8, "mean_absolute_difference_in_changes_between_members_as_percent_of_their_mean_size": 25.8}, "CCSD(T) against ωB97M-V": {"on_each_member's_sign": {"agree": 3, "disagree": 0}, "on_each_pair's_order": {"agree": 2, "disagree": 0, "too_close_to_tell": 1}, "mean_difference": 0.0567, "mean_absolute_difference_as_percent_of_the_mean_size": 3.9, "mean_absolute_difference_in_changes_between_members_as_percent_of_their_mean_size": 32.3}}}, {"quantity": "the threshold at 0 K of dissociative ionisation, in eV", "methods_and_checks": ["A threshold is the least energy that an electron has to bring for the parts at rest, with no barrier or resonance calculated, and a negative one means that the step gives out energy. Single points in PySCF, in a triple-zeta basis with diffuse functions (quadruple zeta for CCSD(T)), on ωB97X-D3(BJ) structures, with a shared spin–orbit shift and, unless the value is vertical, zero-point energy. A member may never have been made. Each ion has the lowest form that any start reached. Other isomers weren't searched for, and may lie lower. The check that follows covers only the members that are marked as within it. On 16 measured thresholds of dissociative ionisation (of halomethanes, three hydrides and three carbonyls), ωB97M-V is off by a mean of 0.25 eV (2.1%), which passes the limit of 3% that was set beforehand, as do its trends."], "members": [{"member": "e⁻ + ZrMeCl → ZrMe⁺ + Cl + 2 e⁻", "note": "The singlet of ZrMeCl lies too close to its triplet to be sure of its spin.", "ωB97M-V": 11.36, "PBE0-D3(BJ)": 11.38, "r²SCAN-D4": 11.47, "B2GP-PLYP-D3(BJ)": 11.34, "CCSD(T)": 11.36}, {"member": "e⁻ + ZrMeCl2 → ZrMeCl⁺ + Cl + 2 e⁻", "ωB97M-V": 12.02, "PBE0-D3(BJ)": 11.97, "r²SCAN-D4": 12.03, "B2GP-PLYP-D3(BJ)": 12.05, "CCSD(T)": 12.09}, {"member": "e⁻ + ZrMeCl3 → ZrMeCl2⁺ + Cl + 2 e⁻", "ωB97M-V": 12.41, "PBE0-D3(BJ)": 12.33, "r²SCAN-D4": 12.37, "B2GP-PLYP-D3(BJ)": 12.45, "CCSD(T)": 12.46}], "agreement": {"margin": 0.05, "all methods": {"on_each_member's_sign": {"agree": 3, "disagree": 0}, "on_each_pair's_order": {"agree": 3, "disagree": 0}}, "PBE0-D3(BJ) against ωB97M-V": {"on_each_member's_sign": {"agree": 3, "disagree": 0}, "on_each_pair's_order": {"agree": 3, "disagree": 0}, "mean_difference": -0.0367, "mean_absolute_difference_as_percent_of_the_mean_size": 0.4, "mean_absolute_difference_in_changes_between_members_as_percent_of_their_mean_size": 9.5}, "r²SCAN-D4 against ωB97M-V": {"on_each_member's_sign": {"agree": 3, "disagree": 0}, "on_each_pair's_order": {"agree": 3, "disagree": 0}, "mean_difference": 0.0267, "mean_absolute_difference_as_percent_of_the_mean_size": 0.4, "mean_absolute_difference_in_changes_between_members_as_percent_of_their_mean_size": 14.3}, "B2GP-PLYP-D3(BJ) against ωB97M-V": {"on_each_member's_sign": {"agree": 3, "disagree": 0}, "on_each_pair's_order": {"agree": 3, "disagree": 0}, "mean_difference": 0.0167, "mean_absolute_difference_as_percent_of_the_mean_size": 0.3, "mean_absolute_difference_in_changes_between_members_as_percent_of_their_mean_size": 5.7}, "CCSD(T) against ωB97M-V": {"on_each_member's_sign": {"agree": 3, "disagree": 0}, "on_each_pair's_order": {"agree": 3, "disagree": 0}, "mean_difference": 0.04, "mean_absolute_difference_as_percent_of_the_mean_size": 0.3, "mean_absolute_difference_in_changes_between_members_as_percent_of_their_mean_size": 6.7}}}, {"quantity": "the threshold at 0 K of dissociative attachment, with the electron on what remains, in eV", "methods_and_checks": ["A threshold is the least energy that an electron has to bring for the parts at rest, with no barrier or resonance calculated, and a negative one means that the step gives out energy. Single points in PySCF, in a triple-zeta basis with diffuse functions (quadruple zeta for CCSD(T)), on ωB97X-D3(BJ) structures, with a shared spin–orbit shift and, unless the value is vertical, zero-point energy. A member may never have been made. Each ion has the lowest form that any start reached. Other isomers weren't searched for, and may lie lower. Thresholds of attachment aren't checked against measurements."], "members": [{"member": "e⁻ + ZrMeCl → ZrMe⁻ + Cl", "note": "The singlet of ZrMeCl lies too close to its triplet to be sure of its spin. In the reference determinant of B2GP-PLYP-D3(BJ), ZrMe⁻ is a mixture of spins (⟨S²⟩ is 2.21, against 2.00 for a pure triplet), which makes B2GP-PLYP-D3(BJ) less sure.", "ωB97M-V": 4.54, "PBE0-D3(BJ)": 4.6, "r²SCAN-D4": 4.64, "B2GP-PLYP-D3(BJ)": 4.65, "CCSD(T)": 4.39}, {"member": "e⁻ + ZrMeCl2 → ZrMeCl⁻ + Cl", "note": "In the reference determinant of B2GP-PLYP-D3(BJ), ZrMeCl⁻ is a mixture of spins (⟨S²⟩ is 1.03, against 0.75 for a pure doublet), which makes B2GP-PLYP-D3(BJ) less sure.", "ωB97M-V": 4.3, "PBE0-D3(BJ)": 4.42, "r²SCAN-D4": 4.47, "B2GP-PLYP-D3(BJ)": 4.43, "CCSD(T)": 4.21}, {"member": "e⁻ + ZrMeCl3 → ZrMeCl2⁻ + Cl", "note": "The triplet of ZrMeCl2⁻ lies too close to its singlet to be sure of its spin.", "ωB97M-V": 4.0, "PBE0-D3(BJ)": 4.09, "r²SCAN-D4": 4.14, "B2GP-PLYP-D3(BJ)": 4.1, "CCSD(T)": 3.93}], "agreement": {"margin": 0.05, "all methods": {"on_each_member's_sign": {"agree": 3, "disagree": 0}, "on_each_pair's_order": {"agree": 3, "disagree": 0}}, "PBE0-D3(BJ) against ωB97M-V": {"on_each_member's_sign": {"agree": 3, "disagree": 0}, "on_each_pair's_order": {"agree": 3, "disagree": 0}, "mean_difference": 0.09, "mean_absolute_difference_as_percent_of_the_mean_size": 2.1, "mean_absolute_difference_in_changes_between_members_as_percent_of_their_mean_size": 11.1}, "r²SCAN-D4 against ωB97M-V": {"on_each_member's_sign": {"agree": 3, "disagree": 0}, "on_each_pair's_order": {"agree": 3, "disagree": 0}, "mean_difference": 0.137, "mean_absolute_difference_as_percent_of_the_mean_size": 3.2, "mean_absolute_difference_in_changes_between_members_as_percent_of_their_mean_size": 13.0}, "B2GP-PLYP-D3(BJ) against ωB97M-V": {"on_each_member's_sign": {"agree": 3, "disagree": 0}, "on_each_pair's_order": {"agree": 3, "disagree": 0}, "mean_difference": 0.113, "mean_absolute_difference_as_percent_of_the_mean_size": 2.6, "mean_absolute_difference_in_changes_between_members_as_percent_of_their_mean_size": 5.6}, "CCSD(T) against ωB97M-V": {"on_each_member's_sign": {"agree": 3, "disagree": 0}, "on_each_pair's_order": {"agree": 3, "disagree": 0}, "mean_difference": -0.103, "mean_absolute_difference_as_percent_of_the_mean_size": 2.4, "mean_absolute_difference_in_changes_between_members_as_percent_of_their_mean_size": 14.8}}}]}